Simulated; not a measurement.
{"formula": "Ti6Fe5Cu", "space_group": "Immm", "property": "magnetic ground state among collinear orders", "method": {"name": "r²SCAN", "program": "dft", "known_error": "On metals of V to Ni other than oxides and halides in our tests, it told rightly whether a magnet has a net moment or is an antiferromagnet in 82 of 96, made strong magnets' net moments 14% too large on average, and gave moments to 13 of 22 that have no magnetic order. Its competing phases and elements may have used any of our builds. Put on one zero, their energies agreed within 0.13 meV per atom in nine of ten, but about one magnetic run in fifty ended in another state."}, "notes": ["The moments are spins alone, and a site's is that within a sphere whose radius is about 0.4 of its atom's shortest bond.", "A label such as Ti1 counts that element's sites, in the structure's order.", "Moments that are too large can reverse the polarisation's sign, as they do in iron.", "r²SCAN puts the magnetic metals Cr, Fe and Co too low in energy beside many of their compounds, so one that has been made can seem unstable, most of all where that element is among its competing phases.", "In our tests r²SCAN made most magnetic metals' net moments too large, a few by over half. A weak moment can be several times too large, and even a large one may not be real."], "caution": "Some of these results are doubtful; see the notes after them.", "values": {"magnetic_order": "ferrimagnetic", "kind_of_order_is_decided_in_this_method": true, "net_moment_μB_per_formula_unit": 1.58, "magnetisation_T": 0.11, "site_moments_μB": {"Ti1": -0.74, "Ti2": -0.75, "Fe1": 1.64, "Fe2": 1.71, "Fe3": 1.74, "Cu": -0.07}, "spin_polarisation_at_fermi_level_percent": -24, "list_of_orders": [{"order": "the ground state's order (spins opposed in all of the Fe2–Ti1 pairs at 2.57 Å and none of the Fe2–Fe3 pairs at 3.00 Å)", "energy_meV_per_magnetic_atom": 0}, {"order": "spins opposed in all of the Fe2–Fe3 pairs at 3.00 Å (0.1 μB on Ti and 1.0 μB on Fe)", "energy_meV_per_magnetic_atom": 53}, {"order": "no moments", "energy_meV_per_magnetic_atom": 73}]}, "structure": {"cell": {"a": 4.244, "b": 5.999, "c": 12.742}, "sites": [["Ti", "4g", 0, 0.242, 0], ["Ti", "8l", 0, 0.2532, 0.3307], ["Fe", "2b", 0, 0.5, 0.5], ["Fe", "4i", 0, 0, 0.1663], ["Fe", "4j", 0.5, 0, 0.3353], ["Cu", "2c", 0.5, 0.5, 0]], "relaxed_in": "r²SCAN", "starting_structure": "a calculated one from the Alexandria database"}, "ground_state": {"method": "r²SCAN", "program": "dft", "energy_above_hull_meV_per_atom": 30}, "notes_on_the_results": {"notes": ["By their coarse meshes of k-points, the list's energies can be several meV off.", "The polarisation is averaged over about 0.1 eV, and is negative since it favours the minority spin.", "This is the lowest state found from 81 collinear starts. The list's distances and energies, per Fe, are from rougher runs with fewer k-points, on the structure relaxed from parallel spins. Some spins of a parallel start turned over by themselves, so there is no relaxed parallel state to compare with."]}}